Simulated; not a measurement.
{"formula": "CoInSb", "space_group": "F-43m", "property": "relaxed structure and formation energy", "method": {"name": "r²SCAN", "program": "dft", "known_error": "On magnetic metals in our tests, it missed measured formation enthalpies by 0.08 eV per atom and volumes by 2% on average. Its competing phases and elements may have used any of our builds. Put on one zero, their energies agreed within 0.13 meV per atom in nine of ten, but about one magnetic run in fifty ended in another state."}, "notes": ["A learned potential took the relaxation's first steps, and DFT finished it. No distortion of lower symmetry was looked for, except any that an order of spins or orbitals brings, so the crystal may be unstable against one.", "The values with spin–orbit coupling rest on a further run, with no atom moved and the spins started along c. All the others leave it out.", "The hull is built from a list of measured and predicted phases of these elements, in the same method. Most of those were relaxed by a learned potential and then loosely by DFT, which in a few left the potential's cell as it was.", "In our tests the cohesive energies of 22 transition metals missed by 0.4 eV per atom on average, and a compound carries its elements' errors in proportion.", "The states at the Fermi level are averaged over about 0.1 eV.", "Our list of phases has no other structure of this formula, so none was compared.", "r²SCAN puts the magnetic metals Cr, Fe and Co too low in energy beside many of their compounds, so one that has been made can seem unstable, most of all where that element is among its competing phases. In our tests, the formation energies of CoSb, Co₂P, Zr₂Co, HfCo₂, FeGe, FeSi and Cr₃Si lay about 0.1 to 0.2 eV per atom above measured ones, but those of Pt's alloys with Cr or Fe (CrPt₃, FePt, FePt₃ and Fe₃Pt) lay about as far below."], "caution": "Some of these results are doubtful; see the notes after them.", "structure": {"cell": {"a": 6.166}, "sites": [["Co", "4a", 0, 0, 0], ["In", "4c", 0.25, 0.25, 0.25], ["Sb", "4d", 0.75, 0.75, 0.75]], "relaxed_in": "r²SCAN", "before_relaxation": {"source": "a calculated one from the Alexandria database", "space_group": "F-43m", "cell": {"a": 6.209}, "sites": [["Co", "4a", 0, 0, 0], ["In", "4c", 0.25, 0.25, 0.25], ["Sb", "4d", 0.75, 0.75, 0.75]]}}, "values": {"formation_energy_eV_per_atom": 0.029, "energy_above_hull_meV_per_atom": 196, "cohesive_energy_eV_per_atom": 3.19, "band_gap_eV": 0.0, "states_at_fermi_level_per_eV_per_atom": 0.58, "unenhanced_sommerfeld_coefficient_mJ_per_K2_per_mol_of_atoms": 1.36, "density_g_per_cm3": 8.37, "volume_Å3_per_atom": 19.54, "magnetic_order": "antiferromagnetic", "kind_of_order_is_decided_in_this_method": true, "net_moment_μB_per_formula_unit": 0.0, "formation_energy_with_spin_orbit_eV_per_atom": 0.029, "band_gap_with_spin_orbit_eV": 0.0, "states_at_fermi_level_with_spin_orbit_per_eV_per_atom": 0.57, "dimensions_of_bonding": 3, "is_polar": false, "nearest_neighbours_Å": {"Co–In": 2.67, "Co–Sb": 2.67}, "neighbours": {"Co": "4 In at 2.67 Å and 4 Sb at 2.67 Å", "In": "4 Co at 2.67 Å and 6 Sb at 3.08 Å", "Sb": "4 Co at 2.67 Å and 6 In at 3.08 Å"}, "lowest_mixture_of_other_formulas": [{"formula": "InSb", "space_group": "F-43m", "share_of_atoms": 0.667, "formation_energy_eV_per_atom": -0.249, "structure_is_from": "the Materials Project"}, {"formula": "Co", "share_of_atoms": 0.333}], "energy_above_that_mixture_meV_per_atom": 196}, "notes_on_the_results": {"notes": ["The formation energy is relative to ferromagnetic fcc Co (lower in r²SCAN than its usual form), tetragonal In and rhombohedral Sb.", "Only some starts reach its moments, and DFT often gives such a metal moments that the real one lacks, so this one's may not be real."]}, "run_times": {"relaxation_and_ground_state": ["The learned potential PET-OMat, first guess at the structure, which DFT may not use (3 atoms): 9 s on 4 vCPUs (AMD EPYC).", "r²SCAN single point, 8 runs: from 3 s to 10 s (both of those: 3 atoms, 8×8×8 k-mesh, spin-polarised, light settings) on 4 vCPUs, summing to 45 s.", "r²SCAN single point (6 atoms, 2,048 k-points, spin-polarised): 28 s on 16 vCPUs (Intel Xeon).", "r²SCAN relaxation, 4 runs (3 atoms, 4 steps): from 5 s (9×9×9 k-mesh) to 21 s (15×15×15 k-mesh) on 4 vCPUs, summing to 46 s.", "r²SCAN relaxation (6 atoms, 360 k-points, spin-polarised, 5 steps): 19 s on 16 vCPUs (Intel Xeon).", "r²SCAN single point with band energies (6 atoms, 2,048 k-points, bands at 186 k-points, spin-polarised): 14 s on 16 vCPUs (AMD EPYC).", "r²SCAN single point with density of states (6 atoms, 245 k-points, 1,960-point k-mesh for the density of states, spin-polarised): 11 s on 16 vCPUs (Intel Xeon).", "r²SCAN+SOC single point with density of states (6 atoms, 245 k-points, 1,960-point k-mesh for the density of states): 36 s on 16 vCPUs (Intel Xeon).", "Together these used 35 vCPU-minutes."]}}